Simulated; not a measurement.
{"title": "On fluorinated β-Ga₂O₃(010), with 11.6 F per nm², one Ga atom takes 3 OH in exchange for the surface's halide", "sort": "ligand exchange", "process": "A model of a step in thermal atomic layer etching. Materials and reagents are varied systematically, so this pair needn't be a known or workable etch.", "surface": "fluorinated β-Ga₂O₃(010), with 11.6 F per nm². The reacting atom is one of the top Ga atoms, chosen for its bonds to F. It starts with 3 F and 2 O as neighbours, of which no F is terminal.", "notation": "Each energy is that of its equation's right side less the left, so it's negative where energy is released. What isn't in square brackets is a gas.", "series": [{"series": "On fluorides and fluorinated surfaces, a metal atom takes 3 OH in exchange for the surface's halide", "what_changes": "the surface", "here": "fluorinated β-Ga₂O₃(010), with 11.6 F per nm²"}, {"series": "On fluorinated β-Ga₂O₃(010), with 11.6 F per nm², one Ga atom takes 3 of an anionic ligand in exchange for the surface's halide", "what_changes": "the ligand", "here": "OH"}, {"series": "On fluorinated β-Ga₂O₃(010), with 11.6 F per nm², one Ga atom takes one OH after another", "what_changes": "their number", "here": 3}, {"series": "On fluorides and fluorinated surfaces, a metal atom takes as many OH as its valence", "what_changes": "the surface", "here": "fluorinated β-Ga₂O₃(010), with 11.6 F per nm²"}], "method": {"slab": "The slab was cut from the bulk crystal, with 6 planes, of which the lowest 2 are held. Some of the top layer's O were each exchanged for two F, at places that were sought with the learned potential PET-MAD and ranked in r²SCAN+rVV10. Its back has the same ending, which is held too. For this record DFT relaxed all but the 48 held atoms of the slab's 136 (Ga₄₈O₅₆F₃₂), in a periodic cell of 11.59 by 12.21 Å at 104° (1.37 nm²) that is 30 Å high.", "dft": "Plane-wave PAW DFT in our DFT code, with a cutoff of 570 eV (around which the plane waves fade out), the Γ point alone, Gaussian smearing of 0.02 eV and a dipole correction. Each gas is one molecule in a box, at the same cutoff. Structures were converged on r²SCAN+rVV10's own forces, to 0.03 eV/Å unless a doubt says otherwise, by our optimiser, in which a learned potential only chooses the next point. Each energy is then a single point with a search for lower electronic states, magnetic ones included. The values in HSE06-D3(BJ), rev-vdW-DF2, RPBE and ωB97M-V are such single points on r²SCAN+rVV10's structures, and not those methods' own minima or saddles. RPBE has no dispersion term, so can put a state that dispersion binds, as it does a large adsorbed molecule, far too high.", "search": "Each changed surface was searched with the potential PET-MAD-S 1.6, learned from r²SCAN without spin, with D3(BJ) added, in 432 to 624 relaxations from random starts, short hot dynamics, ligands placed anew and hops of anions. Only forms in which every ligand is whole and bonded to the reacting atom, and no other metal atom has moved by over 1.6 Å, were counted. Those counts include a deeper search, from new starts and with more moves of anions, for the surface with 2 OH on its Ga atom and 2 F fewer, the surface with 3 OH on its Ga atom and 3 F fewer and the surface without its Ga atom and 3 F. The vacancy was also searched without the limit on moves. Molecules' shapes and spins were searched with the learned potential OrbMol-v2. DFT relaxed the lowest one or few of each, and its own lowest is given. A lower form may exist."}, "known_errors": ["This sort missed our check against the temperatures at which chlorosilanes and TiCl₄ begin to etch fluoride powders, which tests only an order. Over 17 cases, the energy of an atom's whole removal from one flat face in r²SCAN+rVV10 put 28 of 38 like pairs (74%) in the measured order, where the mark was 75% and chance gives 50%. Those cases rest on seven slabs, and no other ligand or sort of surface was tested.", "A search with twice the effort and another seed led DFT to a form of one of the changed surfaces over 0.1 eV lower in 11 of 46 repeated cases (by up to 1.33 eV). Those repeats were made without any deeper search. On halides, slabs with 1.5 to 2.1 times the atoms changed 12 cases' energies by 0.076 eV on average (2.1% of their mean size), and by at most 0.22. VASP, on the same structures and where it found the same total moments, changed 26 cases' energies by 0.035 eV on average (1.3% of their mean size), and by at most 0.18. A finer k-mesh changed 24 cases' energies by 0.007 eV on average (0.2% of their mean size), and by at most 0.08.", "With two or more ligands on the atom, one search alone can miss a far lower form. ", "Molecules and crystals passed our check of the changes between like cases, against measured or tabulated enthalpies, which include the vibrations that these energies lack. r²SCAN+rVV10's mean errors, with their shares of the enthalpies' mean size, were 0.17 eV (5%) for 19 sublimations of halides, 0.10 eV (9%) for 13 gaseous dimers and adducts, 0.31 eV (33%) for 9 gas reactions that each exchange two to four F for Cl (half of it from InF₃ alone) and 0.33 eV (35%) for 4 reactions that form gaseous acetylacetonates. In the first two groups its values mostly lie above the enthalpies. On r²SCAN+rVV10's structures the four shares were 4, 8, 50 and 52% in HSE06-D3(BJ); 11, 10, 39 and 46% in rev-vdW-DF2; 43, 42, 41 and 53% in RPBE; 4, 5, 35 and 24% in ωB97M-V.", "Energies are electronic ones, extrapolated to no smearing, with no zero-point, thermal or entropy terms and no spin–orbit coupling. They hold for this slab and coverage, and the slab's size wasn't varied for this case.", "These are differences between minima. No barrier was calculated, nor any decomposition of the ligands, and each gas is the one written molecule, though some would condense or form larger ones."], "values": [{"quantity": "energy to take up the last ligand from its acid", "definition": "[the surface with 2 OH on its Ga atom and 2 F fewer] + H₂O → [the surface with 3 OH on its Ga atom and 3 F fewer] + HF", "eV": {"r²SCAN+rVV10": 0.15, "HSE06-D3(BJ)": 0.1, "rev-vdW-DF2": 0.11, "RPBE": 0.26, "ωB97M-V": 0.12}, "agreement": "The 4 methods with dispersion agree on the sign, and span 0.05 eV, or 33% of r²SCAN+rVV10's value. RPBE, without dispersion, has the same sign as r²SCAN+rVV10."}, {"quantity": "energy for the atom to leave with its ligands", "definition": "[the surface with 3 OH on its Ga atom and 3 F fewer] → [the surface without its Ga atom and 3 F] + Ga(OH)₃", "eV": {"r²SCAN+rVV10": 5.62, "HSE06-D3(BJ)": 5.1, "rev-vdW-DF2": 4.69, "RPBE": 2.68, "ωB97M-V": 5.59}, "agreement": "The 4 methods with dispersion agree on the sign, and span 0.93 eV, or 17% of r²SCAN+rVV10's value. RPBE, without dispersion, has the same sign as r²SCAN+rVV10."}, {"quantity": "energy for the atom to leave as its plain halide", "definition": "[the starting surface] → [the surface without its Ga atom and 3 F] + GaF₃", "eV": {"r²SCAN+rVV10": 4.97, "HSE06-D3(BJ)": 4.35, "rev-vdW-DF2": 3.98, "RPBE": 2.21, "ωB97M-V": 4.9}, "agreement": "The 4 methods with dispersion agree on the sign, and span 0.99 eV, or 20% of r²SCAN+rVV10's value. RPBE, without dispersion, has the same sign as r²SCAN+rVV10."}, {"quantity": "energy of the whole removal from this site", "definition": "[the starting surface] + 3 H₂O → [the surface without its Ga atom and 3 F] + Ga(OH)₃ + 3 HF", "eV": {"r²SCAN+rVV10": 5.65, "HSE06-D3(BJ)": 4.96, "rev-vdW-DF2": 4.6, "RPBE": 2.93, "ωB97M-V": 5.55}, "agreement": "The 4 methods with dispersion agree on the sign, and span 1.05 eV, or 19% of r²SCAN+rVV10's value. RPBE, without dispersion, has the same sign as r²SCAN+rVV10."}, {"quantity": "energy of the vacancy's healing", "definition": "[the surface without its Ga atom and 3 F] → [the surface without its Ga atom and 3 F, with its other metal atoms free to change sites]", "eV": {"r²SCAN+rVV10": -1.22, "HSE06-D3(BJ)": -1.05, "rev-vdW-DF2": -0.94, "RPBE": -0.64, "ωB97M-V": -1.12}, "agreement": "The 4 methods with dispersion agree on the sign, and span 0.28 eV, or 23% of r²SCAN+rVV10's value. RPBE, without dispersion, has the same sign as r²SCAN+rVV10."}], "notes": ["In the search for the surface with 3 OH on its Ga atom and 3 F fewer, the learned potential met a form 0.12 eV below its own lowest, in which a ligand was no longer bonded to the reacting atom, and which DFT didn't calculate. That form was passed over, so the state may be metastable.", "The energies of leaving and removal are to the vacancy at the atom's own site. Adding the energy of healing gives them once its neighbours have moved."], "states": {"about": "All of these are r²SCAN+rVV10's, unless a key names another method. An atom's number is its place in the cell, and a bonded neighbour is any atom within about 1.3 times the sum of the covalent radii. A slab's gap and edges are those of the whole thin slab at its k-points, surface states and underside included, so they aren't the material's own. Where a molecule has no bound empty level, its LUMO is a state of its box. The dipole is the whole cell's, and is positive where its positive end is on top. Numbers differ from state to state. Positions are those of the reacting atom, its ligands and their bonded neighbours, or of the atoms around a vacancy, with the vacuum along +z.", "each": [{"state": "the starting surface", "formula": "Ga₄₈O₅₆F₃₂", "bonded_neighbours_Å": {"Ga125": "O102 1.85, O116 1.87, F109 1.93, F131 1.94, F129 1.98"}, "bonds_that_tie_it_to_the_surface_Å": {"Ga125": [1.85, 1.87, 1.93, 1.94, 1.98]}, "bader_charges_e": {"Ga125": 2.11}, "gap_eV": {"r²SCAN+rVV10": 3.34, "HSE06-D3(BJ)": 4.58}, "band_edges_from_the_vacuum_eV": {"r²SCAN+rVV10": {"highest_filled": -8.92, "lowest_empty": -5.59}, "HSE06-D3(BJ)": {"highest_filled": -9.83, "lowest_empty": -5.24}}, "dipole_e_Å": 0.0, "positions_Å": "O102 4.33 -0.01 13.62; F109 5.69 2.14 14.81; O116 2.88 2.11 14.84; Ga125 4.26 0.91 15.23; F129 5.79 0.00 16.08; F131 2.89 0.00 16.27"}, {"state": "the surface with 2 OH on its Ga atom and 2 F fewer", "formula": "Ga₄₈H₂O₅₈F₃₀", "other_starts_relaxed_by_dft_lie_higher_by_eV": [0.07, 0.07, 0.13], "bonded_neighbours_Å": {"Ga124": "O102 1.86, O115 1.90, O137 1.99, O135 2.02, F130 1.96"}, "bonds_that_tie_it_to_the_surface_Å": {"Ga124": [1.86, 1.9, 1.96]}, "ligands'_bonds_to_metal_atoms_Å": ["OH: O135–Ga124 2.02, O135–Ga126 1.92", "OH: O137–Ga124 1.99, O137–Ga125 1.98"], "rise_from_its_starting_place_Å": 0.02, "bader_charges_e": {"Ga124": 2.04, "O135": -1.22, "O137": -1.22, "sum over the ligands": -1.23}, "gap_eV": {"r²SCAN+rVV10": 3.36, "HSE06-D3(BJ)": 4.6}, "dipole_e_Å": 0.34}, {"state": "the surface with 3 OH on its Ga atom and 3 F fewer", "formula": "Ga₄₈H₃O₅₉F₂₉", "other_starts_relaxed_by_dft_lie_higher_by_eV": [0.08, 0.3], "bonded_neighbours_Å": {"Ga124": "O102 1.85, O115 1.92, O134 1.95, O136 2.01, O138 2.05"}, "bonds_that_tie_it_to_the_surface_Å": {"Ga124": [1.85, 1.92]}, "ligands'_bonds_to_metal_atoms_Å": ["OH: O134–Ga97 2.01, O134–Ga124 1.95", "OH: O136–Ga124 2.01, O136–Ga126 1.93", "OH: O138–Ga124 2.05, O138–Ga125 1.96"], "rise_from_its_starting_place_Å": 0.02, "bader_charges_e": {"Ga124": 2.01, "O134": -1.26, "O136": -1.22, "O138": -1.23, "sum over the ligands": -1.9}, "gap_eV": {"r²SCAN+rVV10": 3.36, "HSE06-D3(BJ)": 4.6}, "band_edges_from_the_vacuum_eV": {"r²SCAN+rVV10": {"highest_filled": -8.35, "lowest_empty": -4.99}, "HSE06-D3(BJ)": {"highest_filled": -9.24, "lowest_empty": -4.64}}, "dipole_e_Å": 0.44, "positions_Å": "Ga97 7.21 1.91 13.60; O102 4.33 -0.01 13.62; O115 2.85 2.10 14.85; Ga124 4.27 0.87 15.25; Ga125 7.31 -0.91 15.25; Ga126 1.57 -0.90 15.24; O134 5.73 2.13 14.95; H135 6.09 2.42 15.80; O136 2.83 0.01 16.38; H137 2.40 0.76 16.81; O138 5.78 -0.15 16.21; H139 5.40 -0.82 16.79"}, {"state": "H₂O", "formula": "H₂O", "bonded_neighbours_Å": {"H1": "O2 0.96"}, "bader_charges_e": {"H1": 0.57, "O2": -1.14}}, {"state": "HF", "formula": "HF", "bonded_neighbours_Å": {"H1": "F2 0.92"}, "bader_charges_e": {"H1": 0.72, "F2": -0.72}}, {"state": "the surface without its Ga atom and 3 F", "formula": "Ga₄₇O₅₆F₂₉", "other_starts_relaxed_by_dft_lie_higher_by_eV": [0.31], "bonded_neighbours_Å": {"Ga125": "F129 1.74, O103 1.90, O102 1.94, O115 1.96, O113 2.07", "O115": "Ga117 1.78, Ga99 1.89, Ga125 1.96", "O102": "Ga81 1.84, Ga98 1.87, Ga125 1.94", "Ga117": "F131 1.72, F110 1.94, O115 1.78, O90 1.88", "F129": "Ga125 1.74", "F127": "Ga124 1.72", "Ga97": "O112 1.91, O101 1.92, O85 1.93, O105 2.07, O73 2.13, F110 1.94", "Ga124": "F127 1.72, F109 1.87, O114 1.83, O101 1.87"}, "gap_eV": {"r²SCAN+rVV10": 3.19, "HSE06-D3(BJ)": 4.46}, "dipole_e_Å": -0.48, "positions_Å": "Ga97 4.27 13.74 13.60; O102 1.35 11.76 13.66; O115 -0.17 13.72 14.86; Ga117 1.11 14.94 15.05; Ga124 4.48 10.82 15.21; Ga125 -0.06 11.77 14.98; F127 4.19 11.77 16.62; F129 -0.16 11.69 16.72"}, {"state": "Ga(OH)₃", "formula": "GaH₃O₃", "other_starts_relaxed_by_dft_lie_higher_by_eV": [0.06], "bonded_neighbours_Å": {"Ga1": "O4 1.77, O2 1.77, O6 1.77"}, "bader_charges_e": {"Ga1": 1.87, "O2": -1.2, "O4": -1.2, "O6": -1.2}, "homo_lumo_gap_eV": {"r²SCAN+rVV10": 5.98, "HSE06-D3(BJ)": 7.01}, "positions_Å": "Ga1 8.00 7.70 8.32; O2 7.75 6.67 6.91; H3 8.00 7.10 6.09; O4 8.66 9.32 8.13; H5 8.75 9.79 8.96; O6 7.59 7.10 9.93; H7 7.23 6.21 9.92"}, {"state": "GaF₃", "formula": "GaF₃", "bonded_neighbours_Å": {"Ga1": "F4 1.72, F2 1.72, F3 1.72"}, "bader_charges_e": {"Ga1": 2.07, "F4": -0.69}}, {"state": "the surface without its Ga atom and 3 F, with its other metal atoms free to change sites", "formula": "Ga₄₇O₅₆F₂₉", "other_starts_relaxed_by_dft_lie_higher_by_eV": [0.27, 0.5], "bonded_neighbours_Å": {"Ga124": "O112 1.88, O114 1.89, O102 1.91, O103 1.95, F127 1.94", "O114": "Ga116 1.81, Ga124 1.89, Ga99 1.94", "O102": "Ga81 1.82, Ga98 1.89, Ga124 1.91", "Ga116": "F130 1.72, F126 1.92, O114 1.81, O90 1.85", "F127": "Ga125 1.87, Ga124 1.94", "Ga97": "O85 1.89, O111 1.89, O101 1.93, O105 2.02, O73 2.20, F126 1.94", "Ga98": "O86 1.87, O112 1.88, O102 1.89, O107 1.96, O74 1.98", "Ga125": "F128 1.86, F127 1.87, F110 1.90, F109 1.90, O103 2.02, O104 2.03"}, "gap_eV": {"r²SCAN+rVV10": 3.37, "HSE06-D3(BJ)": 4.61}, "dipole_e_Å": -0.31}]}, "run_times": ["r²SCAN+rVV10 relaxation in our DFT code, with the learned potential PET-MAD choosing the steps, 14 runs (132 to 139 atoms): 33 to 302 s each on 16 vCPUs (AMD EPYC, Intel Xeon).", "r²SCAN+rVV10 single point in our DFT code, with a search for lower electronic states, 14 runs (132 to 139 atoms): 56 to 407 s each on 16 vCPUs (AMD EPYC, Intel Xeon).", "search for low forms with the learned potential PET-MAD and D3(BJ), 7 runs (132 to 139 atoms): 1,358 to 3,575 s each on 16 vCPUs (AMD EPYC, Intel Xeon).", "search for low forms with the learned potential PET-MAD and D3(BJ), 3 runs (132 to 136 atoms): 1,759 to 1,982 s each on 32 vCPUs (AMD EPYC, Intel Xeon).", "rev-vdW-DF2 single point in our DFT code, with a search for lower electronic states, 5 runs (132 to 139 atoms): 44 to 96 s each on 16 vCPUs (AMD EPYC, Intel Xeon, Intel Xeon 6975P-C).", "RPBE single point in our DFT code, with a search for lower electronic states, 5 runs (132 to 139 atoms): 32 to 143 s each on 16 vCPUs (AMD EPYC, Intel Xeon).", "HSE06-D3(BJ) single point in our DFT code, with a search for lower electronic states, 3 runs (132 to 136 atoms): 14 to 20 s each on one H200.", "ωB97M-V single point in our DFT code, with a search for lower electronic states, 3 runs (132 to 136 atoms): 28 to 46 s each on one H200.", "HSE06-D3(BJ) single point in our DFT code, with a search for lower electronic states, 2 runs (138 to 139 atoms): 17 to 20 s each on one H100.", "ωB97M-V single point in our DFT code, with a search for lower electronic states, 2 runs (138 to 139 atoms): 42 to 43 s each on one H100.", "search for a molecule's low forms with the learned potential OrbMol-v2, 4 runs (2 to 7 atoms): 8 to 18 s each on 8 vCPUs (AMD EPYC).", "r²SCAN+rVV10 relaxation of a molecule in our DFT code, with the learned potential OrbMol-v2 choosing the steps, 5 runs (2 to 7 atoms): 12 to 30 s each on 16 vCPUs (AMD EPYC).", "r²SCAN+rVV10 single point of a molecule in our DFT code, with a search for lower electronic states, 5 runs (2 to 7 atoms): 29 to 194 s each on 8 vCPUs (AMD EPYC, Intel Xeon).", "rev-vdW-DF2 single point of a molecule in our DFT code, with a search for lower electronic states, 4 runs (2 to 7 atoms): 18 to 132 s each on 8 vCPUs (AMD EPYC, Intel Xeon).", "RPBE single point of a molecule in our DFT code, with a search for lower electronic states, 4 runs (2 to 7 atoms): 9 to 86 s each on 8 vCPUs (AMD EPYC, Intel Xeon).", "HSE06-D3(BJ) single point of a molecule in our DFT code, with a search for lower electronic states, 4 runs (2 to 7 atoms): 19 to 172 s each on 8 vCPUs (AMD EPYC, Intel Xeon).", "ωB97M-V single point of a molecule in our DFT code, with a search for lower electronic states, 4 runs (2 to 7 atoms): 61 to 415 s each on 8 vCPUs (AMD EPYC, Intel Xeon)."]}